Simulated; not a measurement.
{"formula": "Bi3B5O12", "space_group": "Pnma", "property": "point defect", "of": {"defect": "N on O's site", "site": ["O", "4c", 0.276, 0.25, 0.5532]}, "method": {"name": "r²SCAN+rVV10 supercell at one k-point, searched from several starting structures in PBEsol, relaxed in VASP, given its energies by single points in our DFT code, corrected for its size, and set against HSE06's band edges", "program": "VASP 6.6.1 for the supercells' structures, with our DFT code for their energies, our DFT code for the band edges and the permittivity, and pydefect 0.10.1 for the correction", "known_error": "Twenty-four acceptors' levels were 0.26 eV from measured ones on average, and mostly too deep; formation energies were 0.5 eV off for Schottky and Frenkel pairs, nearly all in halides, and a like calculation of neutral oxygen vacancies was 0.8 eV off. All those tests but the oxygen vacancies' had VASP's energies for the supercells, and not our DFT code's. The cells weren't relaxed again in our DFT code, which would usually change the energies only slightly. A capture's relaxation and emission peak are more sensitive to that."}, "notes": ["N₂ and O₂ are taken as no richer than at 1000 K and 1 bar, and all else is at 0 K.", "The remaining notes are on the crystal's structure and ground state.", "Without spin–orbit coupling, a wide gap in r²SCAN+rVV10 of an oxide of Bi is typically within about 10% of the measured edge of absorption.", "With spin–orbit coupling a gap in r²SCAN+rVV10 is usually too narrow, so it needn't be nearer the real one than the gap without."], "caution": "Some of these results are doubtful; see the notes after them.", "structure": {"cell": {"a": 6.524, "b": 7.714, "c": 18.446}, "sites": [["Bi", "4c", 0.0374, 0.25, 0.1857], ["Bi", "8d", 0.0136, 0.5149, 0.5968], ["B", "4c", 0.2043, 0.25, 0.9888], ["B", "4c", 0.3315, 0.25, 0.4812], ["B", "4c", 0.4352, 0.25, 0.6109], ["B", "8d", 0.1285, 0.5954, 0.2313], ["O", "4c", 0.0291, 0.25, 0.0405], ["O", "4c", 0.1378, 0.25, 0.9141], ["O", "4c", 0.1849, 0.25, 0.4265], ["O", "4c", 0.276, 0.25, 0.5532], ["O", "4c", 0.3399, 0.25, 0.1476], ["O", "4c", 0.3789, 0.25, 0.7692], ["O", "8d", 0.1126, 0.5932, 0.1569], ["O", "8d", 0.1488, 0.057, 0.2666], ["O", "8d", 0.1739, 0.5914, 0.5011]], "relaxed_in": "r²SCAN+rVV10", "starting_structure": "a calculated one from the Materials Project"}, "values": {"host_band_gap_eV": 4.7, "stable_charges": null, "transition_levels": [{"charges": "+3/+2", "above_valence_band_eV": null, "below_conduction_band_eV": null}, {"charges": "+2/+1", "above_valence_band_eV": null, "below_conduction_band_eV": null}, {"charges": "+1/-1", "above_valence_band_eV": null, "below_conduction_band_eV": null}], "formation_energy_with_fermi_level_at_valence_band_top_eV": {"+3": null, "+2": null, "+1": null, "0": 3.63, "-1": 4.9}, "formation_energy_with_fermi_level_in_mid_gap_eV": 2.55, "growth_for_these_energies": {"favours_the_defect": "most", "chemical_potentials_from_elements_at_0_K_eV": {"N": -1.03, "O": -2.35}, "in_equilibrium_with": ["the phases into which the crystal would decompose, in its place", "elemental Bi", "N₂ gas at 1000 K and 1 bar", "solid BiB₃O₆ from the Materials Project", "solid Bi₄B₆O₁₅ from the Materials Project"]}, "unpaired_electrons": {"+3": null, "+2": null, "+1": null, "-1": 0}, "capture_of_a_carrier": {"charge_before": 0, "captures": "electron", "zero_phonon_line_eV": 3.43, "relaxation_energy_eV": 1.19, "mean_phonon_energy_meV": 86, "huang_rhys_factor": null, "classical_barrier_to_nonradiative_capture_eV": 1.05, "emission_peak_if_radiative_eV": 2.24, "emission_width_at_300_K_eV": 0.78}}, "ground_state": {"method": "r²SCAN+rVV10", "program": "our DFT code", "energy_above_hull_meV_per_atom": 16, "magnetic_order": "none"}, "notes_on_the_results": {"notes": ["Charges from +3 to −1 were calculated, in a supercell of 160 atoms whose images lie 10.1 Å apart. There, at one mean-value k-point, away from Γ, VASP relaxed 18 defect structures with PBEsol, and then, with r²SCAN+rVV10, the best at each charge that the defect held. A relaxation stops, often at its first step in the second functional, once it is predicted to gain under 4 meV more in the first or 8 meV in the second, and that gain is counted. One that runs out of steps may have up to 50 meV left. The size correction (after Kumagai and Oba) uses a static permittivity of 9.3 to 16.3 by axis. Of three sites it is on the one that is lowest at a charge of −1, by 0.10 and 0.28 eV in PBEsol. Its other charges were started only there, and on another site its levels may differ. Of the nine sites that O has, only three were calculated.", "Aligned by the mean electrostatic potential, HSE06's valence-band top lies 0.57 eV below r²SCAN+rVV10's, and its conduction-band bottom 0.31 eV above r²SCAN+rVV10's, whose gap is 3.82 eV with the supercell's settings. These values leave out spin–orbit coupling, which narrows the ground state's gap by 0.42 eV. Unless it is said below, a deep level stays put while those edges move, so its depth changes by that edge's shift.", "The formation energies and levels are from single points in our DFT code with r²SCAN+rVV10, at the same k-point, on the structures that VASP relaxed: the perfect cell's and the defect's at charges of +3, +2, +1, 0 and −1. The elements' energies are our DFT code's too, as the chemical potentials are. The structures, the spins, the orbitals that decide which states count and the relaxation that follows a capture are VASP's. So are r²SCAN's own gap and band edges above, and the energy by which the perfect crystal traps a carrier, which therefore compares only roughly with the energies here.", "At a charge of −1, it has 2 B at 1.43 to 1.51 Å, where O had 2 B at 1.38 to 1.49 Å. At a charge of +1, it has 2 B at 1.47 to 1.56 Å and 1 O at 1.52 Å, where O had 2 B at 1.38 to 1.49 Å, and lies 0.3 Å off the site, and one O atom has moved 1.1 Å towards the defect's site. At a charge of +2, with one unpaired electron and 83% of the atoms' spin on one N and one O, it has 1 O at 1.34 Å and 2 B at 1.49 to 1.60 Å, where O had 2 B at 1.38 to 1.49 Å, and lies 0.5 Å off the site, and one O atom has moved 1.1 Å towards the defect's site. At a charge of +3, it has 1 O at 1.25 Å and 2 B at 1.54 to 1.67 Å, where O had 2 B at 1.38 to 1.49 Å, and lies 0.6 Å off the site, and one O atom has moved 1.3 Å towards the defect's site.", "These energies put the crystal 16 meV per atom above its competing phases of other formulas, which is within the functional's error, so it is taken as level with them, which narrows the chemical potentials' range or fixes them.", "At a charge of 0 the defect can capture an electron from the conduction-band bottom, which frees 3.43 eV. The atoms then move, by 4.5 amu^½ Å in mass-weighted distance, and give 1.19 eV to phonons, so the emission peaks at 2.24 eV. Of that relaxation, 0.26 eV is the correction for the cell's size, mostly for the ions' polarisation beyond it. The motion and its forces are only those within the cell. By the forces that set off that motion, the phonons' mean energy is 86 meV, and so the Huang–Rhys factor is 14. That makes the band 0.76 eV wide at half its height in the cold, and 0.78 eV at 300 K. The two states' parabolas cross 1.1 eV up, which is the classical barrier to capture without light. Any error in HSE06's gap passes into these energies. This capture is at the level (0/−1), 1.26 eV above the valence-band top and 3.43 eV below the conduction-band bottom. That isn't among the levels above, since the state at a charge of 0 didn't come out stable. In that state, with one unpaired electron and 65% of the atoms' spin on one N, it has 2 B at 1.47 to 1.54 Å, where O had 2 B at 1.38 to 1.49 Å. Stiff modes rule the phonons' mean energy, and far softer ones the atoms' motion, so that Huang–Rhys factor can't be trusted. The electron is taken from its band's edge, though by this method it first traps itself in this crystal, by 0.66 eV, which would lower the zero-phonon line by as much. In our tests in GaN, this method's emission peaks were 0.15 to 0.9 eV too low.", "By this method, the last hole at a charge of +3 is bound hardly more deeply, if at all, than one that traps itself in the perfect crystal, which gains 0.62 eV with its self-interaction avoided. So it may belong or pass to the host, and that charge may not be stable. Only the nearest neighbours are listed, so longer bonds may be left out. In such a compound of Bi, HSE06's gap may be too wide as well as too narrow, and the levels' depths err with it. The edges' error also passes into the formation energies of charged states, and of those with a shallow or localised carrier.", "With two or more holes, this defect may have a lower structure than the search found, since the atoms around it can then bond or move in more ways than were tried. So the values that this is likeliest to change aren't given, and the others are for the structures that were found.", "The remaining notes are on the crystal's structure and ground state.", "The ground state's band edges weren't searched for again with spin–orbit coupling, so its gap with that may be too wide."]}, "run_times": {"this_property": ["Our DFT code, r²SCAN single point, 2 runs (80 atoms): 17 s (12 k-points) and 36 s (48 k-points) on 16 vCPUs (AMD EPYC).", "Our DFT code, r²SCAN single point with band energies, 3 runs (80 atoms, 12 k-points): from 23 s (bands at 7 k-points) to 51 s (bands at 22 k-points) on 16 vCPUs, summing to 1.7 min.", "Our DFT code, HSE06 single point with band energies (80 atoms, 9 k-points, bands at 5 k-points): 8.7 min on 32 vCPUs (AMD EPYC).", "Our DFT code, r²SCAN single point with band energies (80 atoms, 30 k-points, bands at 4 k-points): 28 s on 16 vCPUs (Intel Xeon Platinum 8375C).", "Our DFT code, r²SCAN DFPT Γ-point phonons, permittivity and Born charges with their ground state (80 atoms, 12 k-points, further k-points of its own for the field's response): 4.8 min on 16 vCPUs (AMD EPYC).", "pydefect, finite-size charge corrections, 23 runs: 2 to 5 s each on 4 vCPUs, summing to 69 s.", "Our DFT code, r²SCAN+rVV10 single point, 6 runs (160 atoms, 1 k-point): from 59 s to 2.8 min (both of those: charged cell) on 4 vCPUs (Intel Xeon), summing to 12 min.", "Our DFT code, r²SCAN+rVV10 single point with band energies (80 atoms, 30 k-points, bands at 4 k-points): 2.8 min on 4 vCPUs (Intel Xeon).", "Its runs, timed or not, include those on the perfect crystal, and any on an element, but not those behind its hull of competing phases."]}}